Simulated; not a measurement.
{"formula": "Ca3Er2UN6", "space_group": "C2/m", "property": "band gap", "method": {"name": "HSE06, without phonons or spin–orbit coupling, but for the values that name the coupling", "program": "our DFT code", "known_error": "In our three tests on gaps that end in an empty f level, HSE06 without spin–orbit coupling lay 0 to 1.1 eV above the measured optical gap."}, "notes": ["HSE06's band edges were sought on its k-mesh, at points where the ground state's bands lie at or near their edges, and where its own levels pointed to a narrower gap. So a place that symmetry doesn't fix is usually taken from those bands, and is only rough.", "Real 4f levels can lie within the gap, and absorb light below it.", "Coordinates of k are in the reciprocal axes of the conventional cell.", "The remaining notes are on the crystal's structure and ground state.", "Er is calculated as trivalent, with its 4f electrons held in the core, so their moment and levels are left out. Its PAW file is pslibrary's, regenerated with an added f projector that was set by agreement with VASP.", "In our tests against measurement, r²SCAN bound U₂N₃ too strongly, by 0.12 to 0.15 eV per atom, though it had UN's formation energy right.", "The ground state's values with spin–orbit coupling are our DFT code's without it, plus the changes that VASP finds in r²SCAN, since our DFT code can't add it with our PAW files that hold 4f electrons in the core."], "caution": "The crystal's structure or ground state is in some doubt; see the notes after the results.", "values": {"band_gap_eV": 2.76, "gap_type": "indirect", "valence_top_at": "near k = (0.33, 0, −0.39)", "conduction_bottom_at": "zone-boundary point k = (0, 1, 0)", "least_direct_gap_eV": 2.83, "least_direct_gap_at": "zone-boundary point k = (0.5, 0.5, −0.5)", "band_gap_with_spin_orbit_eV": 2.57, "least_direct_gap_with_spin_orbit_eV": 2.61}, "structure": {"cell": {"a": 5.953, "b": 10.316, "c": 6.003, "beta": 109.33}, "sites": [["Ca", "2a", 0, 0, 0], ["Ca", "4g", 0, 0.3323, 0], ["Er", "4h", 0, 0.1667, 0.5], ["U", "2d", 0, 0.5, 0.5], ["N", "4i", 0.2613, 0, 0.7146], ["N", "8j", 0.2296, 0.3435, 0.7196]], "relaxed_in": "r²SCAN", "starting_structure": "a calculated one from the Alexandria database"}, "ground_state": {"method": "r²SCAN", "program": "our DFT code", "energy_above_hull_meV_per_atom": 0, "band_gap_eV": 1.72, "band_gap_with_spin_orbit_eV": 1.52, "magnetic_order_without_4f_moments": "none"}, "notes_on_the_results": {"notes": ["The gap with spin–orbit coupling is HSE06's, less the 0.19 eV that the coupling takes from the gap in VASP's r²SCAN on this structure. That is only an estimate, and may be too wide, since VASP's band edges weren't searched for. The least direct gap with it is estimated in the same way. The coupling can't be added in our DFT code, since our PAW files with 4f electrons in the core are only scalar-relativistic.", "The remaining notes are on the crystal's structure and ground state.", "The ground state's band edges weren't searched for again with spin–orbit coupling, so its gap with that may be too wide."]}, "run_times": {"this_property": ["Our DFT code, HSE06 single point with band energies (12 atoms, 4×4×4 k-mesh, bands at 4 k-points): 2.0 min on 16 vCPUs (Intel Xeon)."]}}